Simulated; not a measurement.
{"formula": "InTiMoO6", "space_group": "P4_2nm", "property": "band gap", "method": {"name": "HSE06, without phonons or spin–orbit coupling", "program": "dft", "known_error": "In our one test on a magnet of a 4d or 5d metal HSE06's gap was about 2 eV wider than the measured one, and in 44 magnetic insulators of 3d metals it missed by 0.7 eV on average."}, "notes": ["Those differ slightly, which adds to the error of any difference between the runs, and can by itself fail a check.", "Whether the gap is direct is judged in the zone of the magnetic cell, which is twice as large as the crystal's primitive cell and folds its bands.", "HSE06 with spin–orbit coupling isn't set up here for magnets.", "Spin–orbit coupling, which is left out, may change this gap.", "An atomic sphere holds only a third to three quarters of a 4d or 5d ion's spin.", "The remaining notes are on the crystal's structure and ground state.", "The gap in r²SCAN+U may be too narrow, but a U on Mo or W can also open a gap in a crystal that is really a metal.", "r²SCAN+U can choose the wrong magnetic order, or give one to a crystal that really has none.", "A U can give moments to a compound with one d electron that really has none, as it does the metal SrVO₃, and VO₂, whose ions really pair."], "caution": "Some of these results are doubtful; see the notes after them.", "values": {"band_gap_eV": 2.09, "gap_type": "direct", "least_direct_gap_eV": 2.09, "band_gap_with_spin_orbit_eV": null, "sizes_of_the_largest_moments_within_atomic_spheres_μB": {"Mo": 0.53}}, "structure": {"cell": {"a": 4.676, "c": 9.444}, "sites": [["In", "2a", 0, 0, 0], ["Ti", "2a", 0, 0, 0.339], ["Mo", "2a", 0, 0, 0.6665], ["O", "4c", 0.1833, 0.1833, 0.498], ["O", "4c", 0.2079, 0.2079, 0.8224], ["O", "4c", 0.2119, 0.2119, 0.1785]], "relaxed_in": "r²SCAN+U (U = 1.4 eV on Ti and 2.7 eV on Mo)", "starting_structure": "a calculated one from the Alexandria database"}, "ground_state": {"method": "r²SCAN+U", "program": "dft", "energy_above_hull_meV_per_atom": 30, "band_gap_eV": 1.83, "magnetic_order": "antiferromagnetic"}, "notes_on_the_results": {"notes": ["HSE06 can hold up moments and open a false gap in a compound of a 4d or 5d metal that is really a metal, as many ruthenates and molybdates are."]}, "run_times": {"this_property": ["HSE06 single point with band energies (36 atoms, 32 k-points, bands at 3 k-points, spin-polarised): 2.0 min on 32 vCPUs (AMD EPYC).", "PBEsol+U single point, 2 runs (36 atoms, 9 k-points, spin-polarised): 14 to 21 s each on 4 vCPUs (AMD EPYC).", "PBEsol+U search for the lowest filling of the orbitals (36 atoms, 9 k-points, spin-polarised, light settings): 80 s on 4 vCPUs (AMD EPYC).", "HSE06 single point with band energies (36 atoms, 32 k-points, bands at 3 k-points, spin-polarised): 5.5 min on 32 vCPUs (AMD EPYC).", "Together these used 4.2 vCPU-hours."]}}